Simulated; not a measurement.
{"formula": "C10H18BF3NO3PS", "space_group": "P-1", "property": "orbital make-up of the electronic states", "method": {"name": "r²SCAN+rVV10, with Löwdin's projections of the states", "program": "our DFT code", "known_error": "In our tests on 61 crystals, our DFT code and VASP agreed within 0.05 eV on a centre and 1 point on a share nine times in ten, but another choice of orbitals often changes a share by 10 to 60% of itself, and typically moves a centre by 0.1 eV, or by 0.3 for an early metal's d and 0.7 for a metal's p."}, "notes": ["Our DFT code projects the states on free atoms' orbitals, made orthogonal by Löwdin's method, and our own script averages over energy, so counts and shares are approximate.", "A shell's centre is the mean energy of the middle 80% of its filled states, over all its element's atoms, and its marks are the means around their 10% and 90% points. Its count includes its share of the bonds, so a formally empty shell has one too.", "Energies are from the valence-band top, and states are counted down to −12 eV. A shell may have gaps between its marks, so its centre is a mean and needn't be a level. Weight in a distant band can pull a mark far out, and the centre too.", "The shares of the highest filled and the lowest empty state are means over any states that are degenerate with them. Those within 0.3 eV can differ, since a flatter band nearby can outweigh that state.", "The rest of the states lies in shells that aren't named, such as most elements' outer s, or in no orbital, as between the atoms.", "The remaining notes are on the crystal's structure and ground state.", "In a crystal of molecules, the gap in r²SCAN+rVV10 was typically 35 to 45% narrower than by G₀W₀ in our tests."], "caution": "Some of these results are doubtful; see the notes after them.", "values": {"filled_shells": {"C 2p": {"electrons_per_atom": 3.0, "centre_eV": -4.64, "lower_mark_eV": -8.6, "upper_mark_eV": -1.7}, "H 1s": {"electrons_per_atom": 0.6, "centre_eV": -4.96, "lower_mark_eV": -8.8, "upper_mark_eV": -2.8}, "B 2p": {"electrons_per_atom": 2.0, "centre_eV": -3.49, "lower_mark_eV": -9.1, "upper_mark_eV": -0.2}, "P 3p": {"electrons_per_atom": 2.2, "centre_eV": -4.2, "lower_mark_eV": -7.0, "upper_mark_eV": -2.2}, "O 2p": {"electrons_per_atom": 4.8, "centre_eV": -3.07, "lower_mark_eV": -6.6, "upper_mark_eV": -1.0}, "N 2p": {"electrons_per_atom": 3.5, "centre_eV": -5.6, "lower_mark_eV": -10.2, "upper_mark_eV": -1.4}, "S 3p": {"electrons_per_atom": 1.4, "centre_eV": -6.38, "lower_mark_eV": -10.3, "upper_mark_eV": -4.7}, "F 2p": {"electrons_per_atom": 5.1, "centre_eV": -6.33, "lower_mark_eV": -9.8, "upper_mark_eV": -4.5}}, "shares_within_0.3_eV_of_the_valence_band_top_percent": {"C 2p": 69, "B 2p": 22, "N 2p": 6, "H 1s": 1, "O 2p": 1, "the rest": 1}, "shares_within_0.3_eV_of_the_conduction_band_bottom_percent": {"C 2p": 50, "N 2p": 19, "B 2p": 17, "P 3p": 4, "H 1s": 2, "the rest": 8}, "shares_of_the_highest_filled_state_percent": {"C 2p": 69, "B 2p": 23, "N 2p": 6, "H 1s": 1, "the rest": 1}, "shares_of_the_lowest_empty_state_percent": {"C 2p": 49, "N 2p": 20, "B 2p": 18, "P 3p": 3, "H 1s": 2, "the rest": 8}}, "structure": {"cell": {"a": 8.01, "b": 8.661, "c": 11.388, "alpha": 107.71, "beta": 105.78, "gamma": 90.49}, "sites": [["C", "2i", 0.016, 0.3346, 0.1163], ["C", "2i", 0.1334, 0.8806, 0.3678], ["C", "2i", 0.1384, 0.047, 0.4152], ["C", "2i", 0.2217, 0.7917, 0.4463], ["C", "2i", 0.2155, 0.3096, 0.5756], ["C", "2i", 0.3186, 0.8697, 0.572], ["C", "2i", 0.3098, 0.2399, 0.9047], ["C", "2i", 0.3415, 0.3963, 0.5329], ["C", "2i", 0.4086, 0.6591, 0.1718], ["C", "2i", 0.4235, 0.9781, 0.1384], ["H", "2i", 0.0565, 0.8194, 0.2694], ["H", "2i", 0.0668, 0.1165, 0.3568], ["H", "2i", 0.0827, 0.3307, 0.5323], ["H", "2i", 0.2088, 0.6594, 0.4062], ["H", "2i", 0.2189, 0.141, 0.8971], ["H", "2i", 0.2396, 0.3566, 0.6796], ["H", "2i", 0.2403, 0.3378, 0.8783], ["H", "2i", 0.3113, 0.3542, 0.4281], ["H", "2i", 0.328, 0.5265, 0.5643], ["H", "2i", 0.3182, 0.6914, 0.2294], ["H", "2i", 0.3365, 0.6162, 0.0698], ["H", "2i", 0.3835, 0.7955, 0.6287], ["H", "2i", 0.332, 0.0189, 0.1944], ["H", "2i", 0.3511, 0.9211, 0.0375], ["H", "2i", 0.3954, 0.2886, 1.0031], ["H", "2i", 0.4762, 0.3764, 0.5735], ["H", "2i", 0.4844, 0.5634, 0.1962], ["H", "2i", 0.4903, 0.9177, 0.8519], ["B", "2i", 0.3224, 0.0507, 0.6234], ["P", "2i", 0.4469, 0.1653, 0.8019], ["O", "2i", 0.0445, 0.6132, 0.6641], ["O", "2i", 0.1548, 0.8772, 0.8297], ["O", "2i", 0.2925, 0.6331, 0.8526], ["N", "2i", 0.2273, 0.1324, 0.5383], ["S", "2i", 0.1363, 0.701, 0.7968], ["F", "2i", 0.0427, 0.7481, 0.0099], ["F", "2i", 0.037, 0.4937, 0.1293], ["F", "2i", 0.1735, 0.2888, 0.1622]], "relaxed_in": "r²SCAN+rVV10", "starting_structure": "a measured one from the Crystallography Open Database"}, "ground_state": {"method": "r²SCAN+rVV10", "program": "our DFT code", "energy_above_hull_meV_per_atom": 293, "magnetic_order": "none"}, "notes_on_the_results": {"notes": ["What a shell has below the lowest energy that is counted, as in the 2s bands of N, O and F, is left out, so its count can be short. That limit may run through a band here, so the marks and centres of N 2p and S 3p may depend on it.", "The remaining notes are on the crystal's structure and ground state.", "Its volume ends 6% smaller than in the measured structure from which it began. The calculation leaves out thermal and zero-point expansion."]}, "run_times": {"this_property": ["Our DFT code, r²SCAN+rVV10 single point with density of states (76 atoms, 36 k-points, 336-point k-mesh for the density of states): 3.7 min on 16 vCPUs (AMD EPYC)."]}}